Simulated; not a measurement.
{"formula": "ZnSiN2", "space_group": "Pna2_1", "property": "an insulator's quasiparticle gap, as photoemission measures it", "method": {"name": "G₀W₀, starting from the crystal as relaxed in r²SCAN", "program": "dft", "settings": {"start": "HSE06"}, "as_run": ["G₀W₀ from HSE06, by the DFT code, on the structure that r²SCAN relaxed in the DFT code, with the screening's full dependence on frequency and without spin–orbit coupling or phonons. G₀W₀'s gap includes the effect of the self-energy's off-diagonal terms."], "by_quantity": ["band gap, least direct gap: G₀W₀ from HSE06"], "in_general": "One step of many-body perturbation theory corrects a starting functional's band edges for screened exchange and correlation. Excitons, phonons and spin–orbit coupling, which usually lower absorption edges, are left out. Started from r²SCAN it averaged 0.1 eV above 24 simple solids' measured gaps, and started from HSE06 0.3, scattering by 0.2. Those tests extrapolated the basis, where this calculation takes the DFT code's correction for it, and their errors needn't hold where compact d or f levels form a band edge. None of these tests had the self-energy's off-diagonal terms. The DFT code calculates the quasiparticle levels. Our own scripts extrapolate them in k-points, apply the DFT code's correction for the incomplete basis and the effect of its off-diagonal terms, interpolate the corrections onto the crystal's denser bands, and for heavy atoms may estimate spin–orbit coupling from its effect in r²SCAN."}, "caution": "Some of these results are doubtful; see the notes after them.", "structure": {"cell": {"a": 5.235, "b": 6.254, "c": 5.022}, "sites": [["Zn", "4a", 0.0836, 0.1245, 0], ["Si", "4a", 0.0727, 0.6251, 0.001], ["N", "4a", 0.0555, 0.5988, 0.3469], ["N", "4a", 0.1077, 0.1519, 0.4055]], "relaxed_in": "r²SCAN", "starting_structure": "a calculated one from the Materials Project"}, "values": {"band_gap_by_G₀W₀_from_HSE06_in_eV": 5.71, "least_direct_gap_by_G₀W₀_from_HSE06_in_eV": 6.07, "excess_of_the_least_direct_gap_over_the_band_gap_by_G₀W₀_from_HSE06_in_eV": 0.36}, "notes_on_the_results": {"notes": ["G₀W₀ from HSE06, by the DFT code, on the structure that r²SCAN relaxed in the DFT code, with the screening's full dependence on frequency and without spin–orbit coupling or phonons. G₀W₀'s gap includes the effect of the self-energy's off-diagonal terms.", "Band gap by G₀W₀: 5.71 eV, indirect, from the zone-boundary point k = (0, 0.5, 0.5) to Γ. The least direct gap is 6.07 eV, at Γ. Here k is in the reciprocal axes of the conventional cell.", "In HSE06, G₀W₀'s two edge states lie 4.85 eV apart. With bare exact exchange in place of HSE06's exchange and correlation they would lie 12.6 eV apart, so screening and the bands' mixing together take back 6.8 eV. The quasiparticles' weights Z are 0.81 at the top and 0.84 at the bottom.", "Convergence: 32 k-points, with the screening and the empty bands cut off at 100 eV, give an unconverged 5.48 eV between the two states that form the edges once the basis is corrected, but before the bands mix. Extrapolating the mesh, from 16 and 32 points, changes that by −0.01 eV. The DFT code's own correction for the incomplete basis, taken from two further runs on that finer mesh, one without it and one with it and with the program's own choice of bands and screening cutoff, changes it by +0.25 eV. The self-energy's off-diagonal terms, which let the bands mix, are from one more run on that mesh, and change the gap by 0.00 eV. The numerical error is about ±0.25 eV, mostly from the basis. That error's share from the basis isn't measured for this crystal, but is taken as 40% of the correction, and at least 0.25 eV. That of the mixing isn't estimated, and is left out.", "Where HSE06 mixes Zn's filled 3d levels into the valence top, the off-diagonal terms can undo part of that and raise the top, though no second code has checked by how much. The weights Z, the gaps between the same states and any remark on the bands' order are for the states before they mix. The compact d levels of Zn converge very slowly with the basis in GW, so where they form a band edge, the gap rests on the DFT code's correction for that basis, and may be off by a few tenths of an eV. But its accuracy isn't established for Zn, where the error may be larger. Spin–orbit coupling changes r²SCAN's gap by under 0.02 eV.", "The self-energy's off-diagonal terms, which G₀W₀ usually leaves out, are included here."], "on_the_method": {"caveats": ["Where HSE06 mixes Zn's filled 3d levels into the valence top, the off-diagonal terms can undo part of that and raise the top, though no second code has checked by how much. The weights Z, the gaps between the same states and any remark on the bands' order are for the states before they mix. The compact d levels of Zn converge very slowly with the basis in GW, so where they form a band edge, the gap rests on the DFT code's correction for that basis, and may be off by a few tenths of an eV. But its accuracy isn't established for Zn, where the error may be larger.", "The self-energy's off-diagonal terms, which G₀W₀ usually leaves out, are included here.", "The numerical error is about ±0.25 eV, mostly from the basis. That error's share from the basis isn't measured for this crystal, but is taken as 40% of the correction, and at least 0.25 eV. That of the mixing isn't estimated, and is left out."], "uncertainty_of_the_calculation": {"band gap": "0.25 eV"}}}, "run_times": {"this_calculation": ["G₀W₀@HSE06 quasiparticle energies with their ground state (16 atoms, 16 k-points, 425 bands, 100 eV screening cutoff): 51 s on 4 vCPUs (AMD EPYC).", "G₀W₀@HSE06 quasiparticle energies with their ground state (16 atoms, 32 k-points, 425 bands, 100 eV screening cutoff): 42 s on 16 vCPUs (Intel Xeon).", "G₀W₀@HSE06 quasiparticle energies without the basis correction, with their ground state (16 atoms, 32 k-points, 425 bands, 100 eV screening cutoff): 2.2 min on 4 vCPUs (Intel Xeon).", "G₀W₀@HSE06 quasiparticle energies with the basis correction, with their ground state (16 atoms, 32 k-points, 281 bands, 101 eV screening cutoff): 1.8 min on 4 vCPUs (Intel Xeon).", "G₀W₀@HSE06 quasiparticle energies with the basis correction and off-diagonal terms, with their ground state (16 atoms, 32 k-points, 281 bands, 101 eV screening cutoff): 4.0 min on 4 vCPUs (Intel Xeon).", "r²SCAN single point with band energies (16 atoms, 72 k-points, bands at 7 k-points): 11 s on 4 vCPUs (AMD EPYC).", "r²SCAN+SOC single point with band energies (16 atoms, 72 k-points, with a search for the band edges over many further k-points): 17 s on 16 vCPUs (AMD EPYC).", "Together these used 52 vCPU-minutes."]}}